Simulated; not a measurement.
{"formula": "NiTe", "space_group": "R3m", "property": "Bader charges", "method": {"name": "r²SCAN, with Bader's analysis of the density", "program": "our DFT code", "known_error": "In our tests on over 100 crystals, our DFT code's and VASP's mean charges of an element differed by 0.01 e in the median, and by about 0.3 e at most, in perchlorates, where our DFT code's match a calculation with all the electrons."}, "notes": ["A Bader charge is not an oxidation state: in a salt it's usually smaller, and in an alloy it also counts how the atoms share the space.", "Our own script averages the atoms' charges, and gives any maximum of the density on a bond between two like atoms of a non-metal or metalloid to those atoms.", "Electrons between the atoms, as in an electride, count as an atom's unless the density has a maximum there.", "The values leave out spin–orbit coupling."], "structure": {"cell": {"a": 10.474, "c": 3.623}, "sites": [["Ni", "9b", 0.0823, 0.9177, 0], ["Te", "9b", 0.2196, 0.7804, 0.1511]], "relaxed_in": "r²SCAN", "starting_structure": "a calculated one from the Open Quantum Materials Database"}, "values": {"mean_charges_e": {"Ni": 0.09, "Te": -0.09}, "mean_basin_volumes_Å3": {"Ni": 12.6, "Te": 25.6}}, "ground_state": {"method": "r²SCAN", "program": "our DFT code", "energy_above_hull_meV_per_atom": 4, "magnetic_order": "none"}, "run_times": {"this_property": ["Our DFT code, r²SCAN single point with Bader charges (6 atoms, 896 k-points): 47 s on 4 vCPUs (Intel Xeon)."]}}